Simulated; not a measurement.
{"formula": "RbNiF3", "space_group": "P6_3/mmc", "property": "refractive index and optical absorption", "method": {"name": "r²SCAN+U by independent particles, moved to HSE06's gap, without excitons, local fields, phonons or spin–orbit coupling", "program": "dft", "known_error": "We have no test on magnets, and in our tests on 54 other crystals with direct gaps over 1.2 eV, it missed the refractive index measured below the gap by 3% on average."}, "notes": ["In a magnet one shift for all transitions is crude, and those within an ion's own shell, which colour many such crystals, are missing.", "The onsets share the error of HSE06's gap. In our tests on 44 magnetic insulators of 3d metals, HSE06 missed the measured gap, mostly an edge of absorption, by 0.7 eV on average, and was usually too wide.", "The remaining notes are on the crystal's structure and ground state.", "In our tests on five chlorides and bromides, the gap in r²SCAN with a U was up to 1.5 eV too narrow. We have tested no fluoride, whose gap may be several eV too narrow.", "r²SCAN+U can choose the wrong magnetic order, or give one to a crystal that really has none."], "values": {"refractive_index_at_long_wavelengths": 1.53, "electronic_permittivity": 2.35, "refractive_index_at_589_nm": 1.54, "refractive_index_at_589_nm_by_polarisation": {"across c": 1.54, "along c": 1.55}, "birefringence_at_long_wavelengths": 0.005, "birefringence_at_589_nm": 0.006, "abbe_number": 74, "onset_of_direct_absorption_at_1_per_μm_eV": 6.4, "onset_above_band_gap_eV": 0.25, "onset_of_direct_absorption_at_10_per_μm_eV": 6.56, "direct_absorption_at_589_nm_per_μm": 0, "efficiency_of_an_ideal_solar_cell_0.5_μm_thick_by_direct_absorption_percent": 0.0}, "structure": {"cell": {"a": 5.846, "c": 14.312}, "sites": [["Rb", "2b", 0, 0, 0.25], ["Rb", "4f", "1/3", "2/3", 0.0934], ["Ni", "2a", 0, 0, 0], ["Ni", "4f", "1/3", "2/3", 0.6554], ["F", "6h", 0.5174, 0.0348, 0.25], ["F", "12k", 0.1657, 0.3314, 0.5799]], "relaxed_in": "r²SCAN+U (U = 2.4 eV on Ni)", "starting_structure": "a measured one from the Crystallography Open Database"}, "ground_state": {"method": "r²SCAN+U", "program": "dft", "energy_above_hull_meV_per_atom": 0, "magnetic_order": "ferrimagnetic"}, "notes_on_the_results": {"notes": ["Every transition is moved up by 1.13 eV, which makes the least direct gap 6.23 eV, as in HSE06. The band gap in HSE06 is 6.15 eV, and without a phonon or the flip of a spin nothing is absorbed between the two.", "The transition across r²SCAN+U's least direct gap, at M, is forbidden or nearly so: its Kane energy 2|p|²/m is under 0.01 eV. The first transition at that point whose mean Kane energy is 1 eV or more lies 1.00 eV higher.", "The polarisations' onsets lie close together: their spread, from where one reaches 1 per μm to where all do, is 0.05 eV.", "Up to 13 eV, the mean ε₂, smoothed by 0.1 eV, has 6 peaks, of which the lowest in energy and the most prominent are 1.1 at 6.7 eV, 1.2 at 7.2 eV, 0.68 at 8.2 eV and 1.1 at 9.9 eV."]}, "run_times": {"this_property": ["HSE06 single point with band energies (30 atoms, 32 k-points, bands at 2 k-points, spin-polarised): 61 s on 32 vCPUs (AMD EPYC).", "r²SCAN+U single point with independent-particle optics (30 atoms, 147 k-points, 267 bands, k·p interpolation between the k-points, spin-polarised): 89 s on 16 vCPUs (AMD EPYC).", "r²SCAN+U single point with independent-particle optics (30 atoms, 147 k-points, 1 k-point for the optics, 87 empty bands, spin-polarised): 48 s on 16 vCPUs (AMD EPYC).", "Together these used 69 vCPU-minutes."]}}